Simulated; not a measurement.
{"formula": "TiGeO4", "space_group": "Cmmm", "property": "point defect", "of": {"defect": "Ge vacancy"}, "method": {"name": "HSE06 supercell at one k-point, with the atoms held where r²SCAN left them after a search in PBEsol, and corrected for its size", "program": "VASP 6.6.1, with our DFT code for the band gap and the permittivities, and pydefect 0.10.1 for the correction", "known_error": "This sort of defect wasn't checked systematically, but donors' levels deeper than 0.1 eV were 0.3 eV from measured ones on average, and anion vacancies' 0.5 eV."}, "notes": ["Charges from +2 to −4 were calculated, in a supercell of 78 atoms whose images lie 9.5 Å apart. There, at one mean-value k-point, away from Γ, VASP relaxed 39 defect structures with PBEsol, and then, with r²SCAN, the best at each charge that the defect held. A relaxation stops, often at its first step in the second functional, once it is predicted to gain under 4 meV more in the first or 8 meV in the second, and that gain is counted. One that runs out of steps may have up to 50 meV left. The size correction (after Kumagai and Oba) uses a static permittivity of 23 to 109 by axis.", "At a charge of −2 or above, the vacancy's holes can bond the anions around it in many ways. So further starting structures brought those anions together, or moved one towards the empty site. The most promising new structures, if any, were also relaxed in r²SCAN, and count where it finds them clearly lower. A still lower one isn't ruled out.", "Only the nearest neighbours are listed, so longer bonds may be left out.", "In such a compound of Ti, HSE06's gap may be too wide as well as too narrow, and the levels' depths err with it.", "The remaining notes are on the crystal's structure and ground state.", "The gap in r²SCAN is typically 20 to 30% too narrow, by our tests."], "caution": "Some of these results are doubtful; see the notes after them.", "structure": {"cell": {"a": 6.384, "b": 6.42, "c": 2.894}, "sites": [["Ti", "2a", 0, 0, 0], ["Ge", "2c", 0.5, 0, 0.5], ["O", "4h", 0.2002, 0, 0.5], ["O", "4i", 0, 0.3098, 0]], "relaxed_in": "r²SCAN", "starting_structure": "a calculated one, made by putting other elements into a structure from the Materials Project or the Crystallography Open Database and relaxing it with the learned potential PET-OMat"}, "values": {"host_band_gap_eV": 2.9, "stable_charges": null, "transition_levels": [{"charges": "+1/-4", "above_valence_band_eV": null, "below_conduction_band_eV": null}]}, "ground_state": {"method": "r²SCAN", "program": "our DFT code", "energy_above_hull_meV_per_atom": 15, "magnetic_order": "none"}, "notes_on_the_results": {"notes": ["VASP then ran HSE06 on seven of the defect's structures and on the perfect cell, with the atoms held. Those are the states that were stable in r²SCAN or might become so, and the hybrid hasn't tested any other charge. The valence-band top is the perfect cell's highest level, moved by r²SCAN's step from its k-point to the true top, and the gap of 2.9 eV is HSE06's by our DFT code.", "The study in r²SCAN has these doubts. The closed shell at a charge of 0 came out unstable beside a stable open one, from whose structure it wasn't started. So a lower form or spin of it may have been missed, and its energy and levels aren't settled. The hybrid ran only on its structures, so a level beside a charge of 0 isn't settled here either.", "As the Fermi level rises through the gap, the defect's charge seems to go from +1 to −4. (+1/−4) isn't settled, and came out 1.05 eV above the valence-band top and 1.84 eV below the conduction-band bottom. It takes more than one electron at once (negative U), and there the charge 0 lies 0.13 eV higher, −1 lies 0.51 eV higher, −2 lies 1.04 eV higher and −3 lies 0.40 eV higher.", "Counting from the valence-band top, the study from r²SCAN's energies, in the same gap, has (+1/−4) at 0.96 eV. Not all of that study's levels are settled.", "At a charge of −4, its 6 nearest O (at first 1.90 Å away) move about 0.15 Å outwards. At a charge of +1, with one unpaired electron and 81% of the atoms' spin on two O, one O atom nearby moves 1.8 Å, into the empty site, and then has 2 O at 1.33 to 1.39 Å.", "At a charge of +2, HSE06 leaves a force of 1.9 eV/Å, net of any in the perfect cell, on an atom of a localised state that misses being stable by 0.14 eV, so that state might gain up to some tenths of an eV by relaxing."]}, "run_times": {"this_property": ["Our DFT code, r²SCAN single point (6 atoms, 144 k-points): 5 s on 4 vCPUs (Intel Xeon 6975P-C).", "Our DFT code, HSE06 single point with band energies (6 atoms, 200 k-points, bands at 1 k-point): 20 s on 16 vCPUs (Intel Xeon).", "Our DFT code, r²SCAN single point with band energies (6 atoms, 432 k-points, bands at 4 k-points): 5 s on 4 vCPUs (AMD EPYC 9R45).", "Our DFT code, r²SCAN DFPT Γ-point phonons, permittivity and Born charges with their ground state (6 atoms, 252 k-points, further k-points of its own for the field's response): 43 s on 4 vCPUs (Intel Xeon 6975P-C).", "Our DFT code, r²SCAN DFPT Γ-point phonons with their ground state (6 atoms, 1,000 k-points): 91 s on 4 vCPUs (Intel Xeon Platinum 8488C).", "pydefect, finite-size charge corrections, 44 runs: 2 to 5 s each on 4 vCPUs, summing to 1.9 min.", "Its runs, timed or not, include those on the perfect crystal, and the semilocal search for the defect's structures."]}}